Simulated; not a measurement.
{"formula": "C2H7N3S", "space_group": "P2_1/c", "property": "orbital make-up of the electronic states", "method": {"name": "r²SCAN+rVV10, with Löwdin's projections of the states", "program": "our DFT code", "known_error": "In our tests on 61 crystals, our DFT code and VASP agreed within 0.05 eV on a centre and 1 point on a share nine times in ten, but another choice of orbitals often changes a share by 10 to 60% of itself, and typically moves a centre by 0.1 eV, or by 0.3 for an early metal's d and 0.7 for a metal's p."}, "notes": ["Our DFT code projects the states on free atoms' orbitals, made orthogonal by Löwdin's method, and our own script averages over energy, so counts and shares are approximate.", "A shell's centre is the mean energy of the middle 80% of its filled states, over all its element's atoms, and its marks are the means around their 10% and 90% points. Its count includes its share of the bonds, so a formally empty shell has one too.", "What a shell has below the lowest energy that is counted, as in the 2s bands of N, O and F, is left out, so its count can be short.", "Energies are from the valence-band top, and states are counted down to −12 eV. A shell may have gaps between its marks, so its centre is a mean and needn't be a level. Weight in a distant band can pull a mark far out, and the centre too.", "The shares of the highest filled and the lowest empty state are means over any states that are degenerate with them. Those within 0.3 eV can differ, since a flatter band nearby can outweigh that state.", "The rest of the states lies in shells that aren't named, such as most elements' outer s, or in no orbital, as between the atoms.", "The remaining notes are on the crystal's structure and ground state.", "In a crystal of molecules, the gap in r²SCAN+rVV10 was typically 35 to 45% narrower than by G₀W₀ in our tests."], "structure": {"cell": {"a": 8.546, "b": 5.867, "c": 11.735, "beta": 127.86}, "sites": [["C", "4e", 0.1394, 0.0578, 0.4254], ["C", "4e", 0.3047, 0.6415, 0.8388], ["H", "4e", -0.0166, 0.0388, 0.3786], ["H", "4e", 0.0394, 0.6275, 0.3974], ["H", "4e", 0.1597, 0.2096, 0.3829], ["H", "4e", 0.2283, 0.0736, 0.5428], ["H", "4e", 0.2675, 0.6498, 0.5504], ["H", "4e", 0.3548, 0.5181, 0.3732], ["H", "4e", 0.4533, 0.6487, 0.2955], ["N", "4e", 0.1853, 0.6464, 0.4404], ["N", "4e", 0.2028, 0.6429, 0.8918], ["N", "4e", 0.3806, 0.6606, 0.3383], ["S", "4e", 0.3295, 0.0993, 0.2687]], "relaxed_in": "r²SCAN+rVV10", "starting_structure": "a measured one from the Crystallography Open Database"}, "values": {"filled_shells": {"C 2p": {"electrons_per_atom": 2.5, "centre_eV": -5.53, "lower_mark_eV": -8.7, "upper_mark_eV": -3.6}, "H 1s": {"electrons_per_atom": 0.5, "centre_eV": -6.42, "lower_mark_eV": -9.1, "upper_mark_eV": -2.9}, "N 2p": {"electrons_per_atom": 3.6, "centre_eV": -5.28, "lower_mark_eV": -9.0, "upper_mark_eV": -0.9}, "S 3p": {"electrons_per_atom": 4.5, "centre_eV": -1.25, "lower_mark_eV": -4.6, "upper_mark_eV": -0.2}}, "shares_within_0.3_eV_of_the_valence_band_top_percent": {"S 3p": 74, "N 2p": 18, "C 2p": 3, "H 1s": 2, "the rest": 2}, "shares_within_0.3_eV_of_the_conduction_band_bottom_percent": {"C 2p": 44, "N 2p": 26, "H 1s": 9, "S 3p": 8, "the rest": 13}, "shares_of_the_highest_filled_state_percent": {"S 3p": 71, "N 2p": 23, "H 1s": 3, "C 2p": 2, "the rest": 1}, "shares_of_the_lowest_empty_state_percent": {"C 2p": 45, "N 2p": 24, "H 1s": 12, "S 3p": 6, "the rest": 13}}, "ground_state": {"method": "r²SCAN+rVV10", "program": "our DFT code", "energy_above_hull_meV_per_atom": 158, "magnetic_order": "none"}, "notes_on_the_results": {"notes": ["The remaining notes are on the crystal's structure and ground state.", "Its volume ends 7% smaller than in the measured structure from which it began. The calculation leaves out thermal and zero-point expansion."]}, "run_times": {"this_property": ["Our DFT code, r²SCAN+rVV10 single point with density of states (52 atoms, 45 k-points, 420-point k-mesh for the density of states): 59 s on 16 vCPUs (AMD EPYC)."]}}